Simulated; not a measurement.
{"step": "MoOI4* → MoI4* + O*", "face": "Mo₃Si(110)", "about": "Part of a network of reactions for the thermal atomic layer deposition of Mo3Si on itself. The slab was cut from the crystal at rev-vdW-DF2's lattice (a = 4.891 Å), and is 6.7 Å thick, with its lowest 44% of atoms held and Si outermost. In rev-vdW-DF2 it had the lowest surface energy of 15 endings of 5 low-index faces that aren't polar, each in its smallest cell, at chemical potentials midway between those of the film's equilibria with its two neighbouring solids. In rev-vdW-DF2's tests of this slab with Cl, CO and an adatom, a finer k-mesh than the energies' moved an energy of adsorption by up to 0.008 eV (0.5%), a wider cell (where the site was the same) by 0.005 eV (0.3%), and more held layers by 0.05 eV (3.1%), where the percentages are of those energies' mean size.", "method": "Plane-wave PAW DFT in our DFT code. rev-vdW-DF2 made the structures and vibrations, from starts that learned potentials proposed, and r²SCAN+rVV10, optB88-vdW and RPBE are single points on those structures. optB88-vdW is close kin to rev-vdW-DF2, so their agreement shows little, and RPBE has no dispersion, so it binds large fragments too weakly. A star marks what is adsorbed. Each fragment is alone in its cell on a clean face, where a film that grows is crowded and rough. Energies are electronic, with no zero-point energy unless they say so. The slab is Mo48Si24, with its lowest 32 atoms held, in a cell of 1.35 nm² by 25 Å, with a dipole correction. Its k-mesh is 2×2 shifted for structures and 3×3 shifted for energies, which are extrapolated from a Gaussian smearing of 0.2 eV. Each energy had a search for lower electronic states. rev-vdW-DF2's also tested for a magnet, and the other methods have spin only where it found one. Wavenumbers are with the slab held still, so by the reduced mass the stretch of a bond to one of its atoms is too low, by up to about half where that atom is much the lighter. Reactants and products are each at their lowest found, and apart, from runs that aren't among those timed here. For a metal complex that any cycle doses, a whole silane, H2, O2, O3 and N2O, that is only among the forms in which it lands from the gas. Free molecules and solids were relaxed in rev-vdW-DF2 too, in cells and meshes of their own, and each method has one cutoff for them and the slab. Atoms count as bonded within 1.22 times the sum of their covalent radii plus 0.1 Å, and hollows of different stacking aren't told apart.", "search": "The learned potential PET-MAD began 18 scans and 40 guesses with the bonds half made, and refined the lowest, which it also tried at 24 other places. Another learned potential climbed from 32 copies of the lowest tops. DFT tried 2 of the lowest paths, and a lower one may exist. Moves between sites and conformers are taken to be faster than the step. One calculator jumped between all these structures, which is the likely cause of any warning on its trajectory's energy.", "known_errors": ["Against 15 barriers of small molecules on Ru, Rh, Ir and NiAl, derived from measurements (three are those of functionals that match molecular beams, one of them RPBE), the mean absolute error was 0.41 eV (46% of the mean size) in rev-vdW-DF2, 0.50 (55%) in r²SCAN+rVV10, 0.35 (39%) in optB88-vdW and 0.16 (18%) in RPBE. On average rev-vdW-DF2 put the 7 from the gas 0.56 eV (77%) too low, the 5 splittings on the surface 0.29 eV (31%) too low and the 3 recombinations 0.28 eV (22%) too high. In rev-vdW-DF2, 29 differences between them of over 0.2 eV (0.87 on average) were 58% off, and 86% had the right sign. So rev-vdW-DF2 missed our pass mark (0.2 eV and 25%, with differences under 50% off and 85% right in sign). RPBE met it. Trends between faces are barely tested. No measured case had a halogen, a precursor or a large ligand, or was on Mo or a silicide.", "In all 26 whole reactions that were checked against tabulated enthalpies (of metal halides, carbonyls and RuO₄), all four methods put the way from the gaseous precursor to the film too far uphill, by a mean 1.6 to 1.9 eV a molecule (47% to 57% of the mean size). Their spread doesn't show this error, and how it's shared among the steps is unknown.", "A random 162 steps were searched again on PET-MAD alone, about three times as hard and from another seed. In rev-vdW-DF2 its top was over 0.1 eV lower (about 14% of a typical barrier) in 24, and that much higher in 11. Only 10 of the lower ones were converged saddles that lead to the products, and those were at most 0.5 eV lower.", "As a test of the program alone, VASP made r²SCAN+rVV10 single points on the same structures for 1099 steps of smaller fragments without spin. Its barriers differed from our DFT code's by a mean 0.004 eV (0.6% of their mean size), and by at most 0.03."], "outcome": "The top is a saddle that was converged on DFT's forces, with a negative curvature along its mode. DFT relaxations from its two sides gave the structures before and after it. Those could stop at 0.05 eV/Å, so either may be a shelf and no true minimum.", "top_above_the_reactants_eV": {"rev-vdW-DF2": 0.41, "r²SCAN+rVV10": 0.56, "optB88-vdW": 0.44, "RPBE": 0.52, "range": "0.15 eV, 31% of their mean size (0.15 eV without RPBE)"}, "top_above_the_free_molecule_eV": {"rev-vdW-DF2": -3.88, "r²SCAN+rVV10": -4.06, "optB88-vdW": -3.81, "RPBE": -1.68, "range": "2.38 eV, 71% of their mean size (0.25 eV without RPBE)", "signs": "agree"}, "reaction_energy_eV": {"rev-vdW-DF2": -0.4, "r²SCAN+rVV10": -0.24, "optB88-vdW": -0.4, "RPBE": -0.32, "range": "0.16 eV, 47% of their mean size (0.16 eV without RPBE)", "signs": "agree"}, "rates": {"about": "By transition-state theory, at kT/h over the highest in free energy of the top and the two sides, with no tunnelling, diffusion or count of equivalent paths. Where two fragments meet, a constant is per site, and is to be multiplied by both coverages. The adsorbate's atoms vibrate harmonically on a rigid slab, with imaginary modes and those under 50 cm⁻¹ raised to that, which understates the entropy of what is loosely bound.", "°C": [200, 300, 400], "forward": {"rev-vdW-DF2_zero_point_change_to_the_top_eV": -0.02, "rev-vdW-DF2_prefactor_over_the_top_at_300_°C_per_s": "5.2e+12", "log10_rate_constant_per_s": {"rev-vdW-DF2": [8.6, 9.3, 9.8], "r²SCAN+rVV10": [6.9, 7.9, 8.7], "optB88-vdW": [8.2, 9.0, 9.6], "RPBE": [7.3, 8.3, 9.0], "range": [1.7, 1.4, 1.1], "range_without_RPBE": [1.7, 1.4, 1.1]}}, "backward": {"rev-vdW-DF2_zero_point_change_to_the_top_eV": -0.02, "rev-vdW-DF2_prefactor_over_the_top_at_300_°C_per_s": "5.3e+12", "log10_rate_constant_per_s": {"rev-vdW-DF2": [4.3, 5.8, 6.8], "r²SCAN+rVV10": [4.3, 5.8, 6.8], "optB88-vdW": [4.0, 5.5, 6.6], "RPBE": [3.9, 5.4, 6.5], "range": [0.4, 0.4, 0.3], "range_without_RPBE": [0.3, 0.3, 0.2]}}, "from_the_gas": {"about": "Of an ideal gas that is trapped at every collision, and then either leaves or takes this step, on 15 sites a nm².", "collisions_per_site_and_s_at_10_Pa": [3200.0, 2900.0, 2700.0], "log10_chance_per_collision": {"rev-vdW-DF2": [0.0, 0.0, 0.0], "r²SCAN+rVV10": [0.0, 0.0, 0.0], "optB88-vdW": [0.0, 0.0, 0.0], "RPBE": [0.0, 0.0, 0.0], "range": [0.0, 0.0, 0.0], "range_without_RPBE": [0.0, 0.0, 0.0]}}}, "in_rev-vdW-DF2": {"apart": {"MoOI4*": "Mo to 2 Mo and 1 Si; I to 1 Mo; I to 1 Si; I to 1 Mo and 1 Si; O to 1 Mo and 1 Si", "MoI4*": "Mo to 1 Mo and 1 Si; I to 1 Si (×2); I to 1 Mo (×2)", "O*": "O to 2 Mo and 1 Si"}, "along_the_path": {"before": {"eV_against_the_top_on_the_structures_mesh": -0.03, "parting_Mo1–O6_Å": 2.15, "bonded": "Mo to 2 Mo and 2 Si; I to 1 Mo and 1 Si (×2); I to 1 Mo; O to 1 Mo and 1 Si"}, "top": {"eV_against_the_top_on_the_structures_mesh": 0.0, "parting_Mo1–O6_Å": 2.6, "bonded": "Mo to 2 Mo and 2 Si; I to 1 Mo and 1 Si (×2); I to 1 Mo; O to 2 Mo and 1 Si"}, "after": {"eV_against_the_top_on_the_structures_mesh": -0.6, "parting_Mo1–O6_Å": 3.8, "bonded": "Mo to 2 Mo and 2 Si; I to 1 Si (×2); I to 1 Mo; I to 1 Mo and 1 Si; O to 2 Mo and 1 Si"}}, "at_the_top": {"bonds_to_the_slab_Å": {"Mo1–Si(s)": [2.5, 3.02], "Mo1–Mo(s)": [2.66, 2.86], "I2–Si(s)": [2.89], "I2–Mo(s)": [2.92], "I3–Mo(s)": [2.97], "I3–Si(s)": [2.98], "I5–Mo(s)": [2.94], "O6–Si(s)": [1.7], "O6–Mo(s)": [2.26, 2.37]}, "own_bonds_Å": {"Mo1–I2": 2.79, "Mo1–I3": 2.89, "Mo1–I4": 2.78, "Mo1–I5": 2.77}, "bader_charge_e": -1.82, "bader_charges_e": {"Mo1": 0.74, "I2": -0.24, "I3": -0.29, "I4": -0.4, "I5": -0.26, "O6": -1.38}, "work_function_eV": {"clean": 4.7, "with_it": 5.3}, "d_band_centre_of_the_bonded_atoms_when_clean_eV": -0.28, "largest_move_of_a_slab_atom_Å": 0.16, "wavenumbers_cm-1": "22i 17 41 43 46 73 77 84 90 95 106 112 115 182 209 228 250 602", "structure_Å": "Mo1 0.00 0.00 1.75; I2 -2.56 -1.06 2.08; I3 -1.48 2.40 2.36; I4 0.09 -0.68 4.44; I5 2.66 0.65 2.21; O6 1.41 -2.04 0.99; Mo(s) -1.35 -0.45 -0.50; Mo(s) 1.80 -0.21 -0.47; Si(s) 0.10 -2.46 0.00; Si(s) 0.21 1.77 -0.01; Si(s) -3.81 0.49 -0.02; Mo(s) -2.24 2.62 -0.50; Mo(s) 2.62 -3.18 -0.54"}}, "notes": ["No barrier was sought between the gas and its adsorbed state."], "run_times": ["a search for a fragment's poses with the learned potential PET-MAD (78 atoms): 837 s on 16 vCPUs (Intel Xeon).", "a search for a step's saddles with the learned potential PET-MAD (78 atoms): 1,790 s on 16 vCPUs (Intel Xeon).", "rev-vdW-DF2 search for a saddle and its ends in our DFT code, with the learned potential PET-MAD choosing the steps, 2 runs (78 atoms): 554 to 1,894 s each on 16 vCPUs (AMD EPYC).", "rev-vdW-DF2 relaxation of a slab in our DFT code (72 atoms): 31 s on 16 vCPUs (AMD EPYC).", "rev-vdW-DF2 single point on a slab in our DFT code, with a search for lower electronic states, 3 runs (72 to 78 atoms): 15 to 279 s each on 16 vCPUs (AMD EPYC).", "r²SCAN+rVV10 single point on a slab in our DFT code, with a search for lower electronic states, 2 runs (72 to 78 atoms): 108 to 183 s each on 16 vCPUs (AMD EPYC).", "optB88-vdW single point on a slab in our DFT code, with a search for lower electronic states, 2 runs (72 to 78 atoms): 43 to 66 s each on 16 vCPUs (AMD EPYC).", "RPBE single point on a slab in our DFT code, with a search for lower electronic states, 2 runs (72 to 78 atoms): 35 to 37 s each on 16 vCPUs (AMD EPYC).", "searches for saddles and their ends with a learned potential, and not DFT (78 atoms): 20 s on one shared H100.", "rev-vdW-DF2 force constants of an adsorbate by finite differences in our DFT code (78 atoms): 1,227 s on 16 vCPUs (Intel Xeon)."]}